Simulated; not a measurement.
{"formula": "Ti2V3Fe", "space_group": "R-3m", "property": "vacancy", "of": {"defect": "Ti vacancy", "ends_as": "V on Ti's site beside a vacancy of V", "charge": 0}, "method": {"name": "r²SCAN supercell, relaxed in a fixed cell", "program": "dft", "known_error": "In 25 pure metals the vacancy's energy was 0.3 eV from the measured one on average and up to 1.1 eV off; no alloy or metallic compound was checked, and of magnetic compounds only two oxides, whose O vacancies were 0.3 and 0.9 eV too high."}, "notes": ["It is in an antiferromagnetic supercell of 48 atoms that repeats every 9.6 Å.", "In the compound the chemical potential of Ti is at most its element's, and wherever it is lower, the vacancy costs less by as much.", "The remaining notes are on the crystal's structure and ground state.", "r²SCAN puts the magnetic metals Cr, Fe and Co too low in energy beside many of their compounds, so one that has been made can seem unstable, most of all where that element is among its competing phases."], "caution": "The crystal's structure or ground state is in some doubt; see the notes after the results.", "values": {"formation_energy_with_its_atom_put_in_its_element_eV": 3.1, "the_same_with_no_atom_moved_eV": 5.03, "element_as": "ω-Ti (space group P6/mmm, lower in r²SCAN than its usual form)", "change_of_net_moment_muB": 0.4}, "structure": {"cell": {"a": 5.029, "c": 11.535}, "sites": [["Ti", "6c", 0, 0, 0.3749], ["V", "9d", 0.5, 0, 0.5], ["Fe", "3a", 0, 0, 0]], "relaxed_in": "r²SCAN", "starting_structure": "a guess, made by putting other elements into another crystal's structure, and relaxing or resizing it with learned potentials"}, "ground_state": {"method": "r²SCAN", "program": "dft", "energy_above_hull_meV_per_atom": 10, "magnetic_order": "antiferromagnetic", "kind_of_order_is_decided_in_this_method": false}, "notes_on_the_results": {"notes": ["Relaxing moves the nearest atoms: 9 V by between 2.74 Å inwards and 0.02 Å outwards; 4 Ti by 0.01 Å inwards on average; 3 Fe by 0.06 Å inwards on average. One V atom moves into the empty site and leaves its own, so the defect is an antisite beside a vacancy of V. The distances that shorten by 0.4 Å or more, to under 3.6 Å, are 1 Ti–V from 5.48 to 2.82 Å, 2 V–V from 4.82 to 2.86 Å, 2 V–V from 4.11 to 2.87 Å, 2 V–V from 5.43 to 2.87 Å, 1 Ti–V from 4.59 to 3.05 Å and 2 Fe–V from 4.30 to 2.94 Å.", "A learned potential (PET-OMat) gave DFT its first guess. It also pushed the atoms around this vacancy to look for other minima, and the lowest that it reached in that way led DFT to the form that counts. Such a search can miss a still lower one. Also relaxed: the same site from the undistorted crystal, 1.79 eV higher (its largest move is Fe's 0.09 Å). That comparison is only on the relaxation's coarser k-points.", "The remaining notes are on the crystal's structure and ground state.", "The magnetic order is undecided, since the lowest states are too close to rank with confidence. DFT often gives a metal weak moments that the real one lacks, so this one's may not be real."]}, "run_times": {"this_property": ["The learned potential PET-OMat, relaxations of a supercell with a vacancy (47 atoms, 1 defect position): 33 s on 16 vCPUs (AMD EPYC).", "r²SCAN relaxation in a fixed cell, 3 runs (3×3×3 k-mesh, spin-polarised, 5 steps): from 70 s to 4.3 min (both of those: 47 atoms) on 16 vCPUs, summing to 9.4 min.", "r²SCAN single point, 3 runs (spin-polarised): from 16 s (12 atoms, 864 k-points) to 10 min (47 atoms, 6×6×6 k-mesh) on 16 vCPUs, summing to 11 min.", "r²SCAN single point (12 atoms, 108 k-points, spin-polarised): 47 s on 4 vCPUs (Intel Xeon).", "Together these used 5.7 vCPU-hours.", "Its runs, timed or not, include those on the perfect crystal, but not any shared ones behind its element's energy."]}}